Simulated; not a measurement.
{"formula": "NaClF5", "space_group": "Cmcm", "property": "plasma frequency and Fermi velocity", "method": {"name": "r²SCAN", "program": "The DFT code and BoltzTraP2 26.3.1", "known_error": "In our tests on 28 metals, its plasma frequencies missed the measured ones by 13% in the median and were mostly too high, most of all in the magnets Fe and FeSn, at 1.7 and 2.6 times the measured."}, "notes": ["BoltzTraP2 interpolated the bands from 487 irreducible k-points. The sums over the Fermi surface are at 300 K, without spin–orbit coupling. The plasma frequency is Drude's, unscreened. All electrons are taken to have one mean free path λ, which isn't calculated. Correlations that make electrons heavier are left out."], "caution": "Some of these results are doubtful; see the notes after them.", "structure": {"cell": {"a": 4.352, "b": 9.984, "c": 9.502}, "sites": [["Na", "4a", 0, 0, 0], ["Cl", "4c", 0, 0.3215, 0.25], ["F", "4c", 0, 0.8366, 0.25], ["F", "8f", 0, 0.1972, 0.1174], ["F", "8f", 0, 0.4482, 0.1174]], "relaxed_in": "r²SCAN", "starting_structure": "a calculated one from the Alexandria database"}, "values": {"plasma_frequency_eV": 2.78, "rms_fermi_velocity_1e5_m_per_s": 7.24, "resistivity_times_mean_free_path_1e-16_ohm_m2": 45.9, "lowest_plasma_frequency_eV": 0.03, "highest_plasma_frequency_eV": 4.81, "resistivity_times_mean_free_path_along_best_axis_1e-16_ohm_m2": 15.3, "resistivity_times_mean_free_path_along_worst_axis_1e-16_ohm_m2": null}, "ground_state": {"method": "r²SCAN", "program": "dft", "energy_above_hull_meV_per_atom": 108, "magnetic_order": "none"}, "notes_on_the_results": {"notes": ["The plasma frequency is 4.81 eV along a, 0.09 along c and 0.03 along b, with a root mean square of 2.78. On their own k-mesh, these sums have 0.083 states per eV and atom at the Fermi level.", "The resistivity times λ is 15.3 × 10⁻¹⁶ Ω m² along a, 47000 along c and over 100000 along b, with a harmonic mean of 45.9. A product of over 999 isn't given as a value, since it is only rough, and the k-mesh's noise can make it far too low.", "A plasma frequency under 0.2 eV may be mostly the k-mesh's noise.", "Its free electrons move almost only along one direction. Such a metal often opens a gap by a Peierls distortion, which needs a larger cell or less symmetry than the relaxation allows.", "The remaining notes are on the crystal's structure and ground state.", "In our runs, under 1% of the halogen-rich crystals that began from a measured structure were metals without moments. So the real crystal may distort, split its valences or take moments, and have a gap, though HSE06 seldom opened one in such a metal's own structure."]}, "run_times": {"this_property": ["r²SCAN single point with band energies, 5 runs (14 atoms, 240 k-points): from 6 s (bands at 320 k-points) to 22 s (bands at 193 k-points) on 16 vCPUs, summing to 57 s.", "BoltzTraP2, band interpolation and Boltzmann transport, 3 runs (14 atoms, 2 bands): from 2 s (193 irreducible k-points) to 4 s (78 irreducible k-points) on 4 vCPUs (Intel Xeon), summing to 9 s.", "Together these used 16 vCPU-minutes."]}}